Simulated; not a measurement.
{"material": "P-6m2 MoP(10-10) on Fm-3m TaC(100)", "family": "joints between two conductors", "design": {"substrate": "TaC", "film": "MoP", "fit": 1}, "method": "One abrupt interface between two stoichiometric slabs in vacuum, at 0 K, with the film strained to the substrate. Indices are on the axes of each space group's standard setting. Each crystal was relaxed beforehand in r²SCAN+rVV10 in VASP. The learned potential PET-MAD ranked its faces and endings, and with D3 chose the arrangement, and but for magnetic metals and some other magnets set the film's thinning and inner displacements and each slab's far face, which DFT holds as they are. r²SCAN+rVV10 in our DFT code (PAW, 480 eV, dipole correction) relaxed up to 6 Å on each side of the interface, and the same atoms of each slab alone, for up to three pairs of endings. The values are those of the pair with the highest work of separation less the cost of its two cuts, which is the potential's less what the bare slabs gain in DFT.", "check_against_measurements": {"summary": "The works were compared with published values for 30 pairs. The 6 pairs of solid elements, whose values rest on estimated surface energies, were 0.27 J/m² off (root mean square), but the 24 of a metal on a carbide, nitride or boride, mostly measured as liquid drops and then raised by 28% (the median by which the solid metals' calculated surface energies exceed their liquids' measured surface tensions), were 1.3 J/m² too high on average, and their differences hardly beat predicting none (1.15 against 1.26 J/m²). The work functions of 41 faces, nearly all of elements, were 0.31 eV off, and 0.11 eV too low on average. Works between other compounds, and the distance, are unchecked. About a fifth of the library was added after this comparison: most of its magnets, ordered alloys and semimetals, every crystal of over 24 atoms, and those with Pr, Nd or a noble gas.", "properties": {"work of separation": {"bar": "missed, with an error in a change of 1.18 J/m², against a bar of 0.45 and 1.44 for predicting no change", "least_change_taken_as_resolved": "1.45 J/m²"}, "contact potential": {"bar": "missed, with an error in a change of 0.41 eV, against a bar of 0.30 and 0.82 for predicting no change", "least_change_taken_as_resolved": "0.45 eV"}}}, "warnings": ["Nothing tests how far the two crystals would react in time, or whether this interface could be grown. Other faces, endings or oxygen contents can give very different values."], "substrate": {"formula": "TaC", "space_group": "Fm-3m", "lattice_lengths_A": [4.455, 4.455, 4.455], "face": "(100)", "cells_in_the_ending": 1, "outer_planes_before_relaxing": "TaC, TaC at 2.2 Å", "on_the_relaxed_bare_face": "each element's outermost atom lies at a depth of 0.0 Å for C and 0.2 Å for Ta", "bare_work_function_eV": 3.63}, "film": {"formula": "MoP", "space_group": "P-6m2", "lattice_lengths_A": [3.229, 3.229, 3.18], "face": "(10-10)", "cells_in_the_ending": 1, "outer_planes_before_relaxing": "P, Mo at 0.9 Å, P at 2.8 Å", "on_the_relaxed_bare_face": "each element's outermost atom lies at a depth of 0.0 Å for P and 1.1 Å for Mo", "note": "The lattice lengths are the unstrained crystal's, and the bare levels the strained film's.", "bare_work_function_eV": 5.4}, "fit": "1 cell of MoP(10-10) on 1 of TaC(100), with [1-210] along [011], in 9.9 Å² and 22 atoms; the film is strained by −0.9% and −2.4% in the plane and +1.0% along its normal", "values": {"work_of_separation_J_per_m2": 2.23, "shortest_distance_across_A": 1.83, "contact_potential_eV": 1.77}, "standard_errors": {}, "definitions": {"work_of_separation_J_per_m2": "The energy to part the interface into two relaxed slabs, with the film still strained.", "shortest_distance_across_A": "The shortest distance between an atom of the substrate and one of the film.", "contact_potential_eV": "The film's work function less the substrate's, on the bare faces that join."}, "search": ["the learned potential PET-MAD, with D3's dispersion, relaxed 32 placings, and has a work of separation of 2.48 J/m² for this one", "TaC ends, before relaxing and in one cell of its face, in TaC, TaC at 2.2 Å", "MoP ends, before relaxing and in one cell of its face, in P, Mo at 0.9 Å, P at 2.8 Å"], "other_endings": [], "bonding": "shortest distance across 1.83 Å (P–C, the film's atom first); contacts within 1.17 times their covalent radii and 0.7 Å of both atoms' shortest: P–C 10.1 per nm² at 1.83 Å, Mo–Ta 10.1 per nm² at 3.13 Å", "structure": {"cell_A": [[3.15, 0.0, 0.0], [0.0, 3.15, 0.0], [0.0, 0.0, 38.4]], "symbols": "Ta C Ta C Ta C Ta C Ta C Ta C Mo P Mo P Mo P Mo P Mo P", "substrate_atoms": 12, "positions_from_the_learned_potential_A": [[1.58, 1.58, 6.81], [0.0, 0.0, 6.59], [0.0, 3.15, 8.95], [1.58, 1.58, 8.87], [1.58, 1.58, 11.12], [3.15, -0.0, 11.12], [3.15, 3.15, 13.33], [1.57, 1.57, 13.35], [1.58, 1.57, 15.58], [0.0, 3.15, 15.54], [0.0, 3.15, 17.66], [1.58, 1.57, 17.9], [0.02, 0.0, 31.81], [1.6, 1.58, 31.06], [1.6, 0.0, 29.16], [0.02, 1.58, 28.2], [0.02, 0.0, 26.34], [1.6, 1.57, 25.38], [1.59, 3.15, 23.52], [0.02, 1.57, 22.58], [0.02, 0.0, 20.76], [1.59, 1.57, 19.71]], "relaxed_positions_A": [[1.58, 1.58, 6.81], [0.0, 0.0, 6.59], [0.0, 3.15, 8.95], [1.58, 1.58, 8.87], [1.58, 1.58, 11.12], [3.15, 0.0, 11.12], [3.15, 3.15, 13.39], [1.58, 1.57, 13.33], [1.58, 1.57, 15.56], [0.0, 3.15, 15.55], [0.0, 3.15, 17.65], [1.58, 1.57, 17.89], [0.01, 0.01, 31.89], [1.58, 1.58, 31.14], [1.58, 0.0, 29.24], [0.01, 1.58, 28.29], [0.01, 0.0, 26.42], [1.58, 1.57, 25.47], [1.58, 3.15, 23.6], [0.01, 1.57, 22.63], [0.0, -0.0, 20.78], [1.58, 1.57, 19.72]], "largest_force_eV_per_A": 0.075}, "run_times": ["structure search with the learned potential PET-MAD and D3 (22 atoms): 68 s on 16 vCPUs (Intel Xeon).", "r²SCAN+rVV10 relaxation of a slab in our DFT code, 3 runs (10 to 22 atoms): 29 to 68 s each on 16 vCPUs (AMD EPYC, Intel Xeon).", "r²SCAN+rVV10 single point of a slab in our DFT code, 3 runs (10 to 22 atoms): 10 to 36 s each on 16 vCPUs (Intel Xeon)."]}